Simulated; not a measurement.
{"formula": "Cu3Au2Zn8", "space_group": "Cmmm", "property": "electric field gradients and quadrupole couplings", "method": {"name": "r²SCAN", "program": "dft", "known_error": "These runs use's own PAW data, which differ from the ground state's."}, "notes": ["The gradients are for atoms at rest. Vzz is the tensor's principal value of largest size. A coupling is the size of eQVzz/h, for the isotope's tabulated quadrupole moment Q (Stone, IAEA, INDC(NDS)-0833, 2021). A site's number counts its element's sites in the structure's order.", "Spin–orbit coupling is left out, which can move the gradients at and beside Au. In our tests it moved some heavy elements' by next to nothing, and Bi's in Bi₂Se₃ by over half."], "caution": "Some of these results are doubtful; see the notes after them.", "structure": {"cell": {"a": 7.948, "b": 13.612, "c": 3.739}, "sites": [["Cu", "2a", 0, 0, 0], ["Cu", "4h", 0.2296, 0, 0.5], ["Au", "4i", 0, 0.2602, 0], ["Zn", "4j", 0, 0.1283, 0.5], ["Zn", "4j", 0, 0.4016, 0.5], ["Zn", "8p", 0.2514, 0.3776, 0]], "relaxed_in": "r²SCAN", "starting_structure": "a calculated one from the Alexandria database"}, "values": {"sites": {"Cu1": {"Vzz_1e21_V_per_m2": 2.77, "asymmetry": 0.56, "isotope": "63Cu", "quadrupole_coupling_size_MHz": 14.7, "highest_NQR_line_MHz": 7.73}, "Cu2": {"Vzz_1e21_V_per_m2": -1.15, "asymmetry": 0.12, "isotope": "63Cu", "quadrupole_coupling_size_MHz": 6.11, "highest_NQR_line_MHz": 3.06}, "Au": {"Vzz_1e21_V_per_m2": -14.9, "asymmetry": 0.33, "Vzz_axis": "along b", "isotope": "197Au", "quadrupole_coupling_size_MHz": 197, "highest_NQR_line_MHz": 100}, "Zn1": {"Vzz_1e21_V_per_m2": 2.17, "asymmetry": 0.39, "isotope": "67Zn", "quadrupole_coupling_size_MHz": 6.4, "highest_NQR_line_MHz": 1.87}, "Zn2": {"Vzz_1e21_V_per_m2": 2.51, "asymmetry": 0.99, "isotope": "67Zn", "quadrupole_coupling_size_MHz": 7.4, "highest_NQR_line_MHz": 1.96}, "Zn3": {"Vzz_1e21_V_per_m2": -3.48, "asymmetry": 0.38, "isotope": "67Zn", "quadrupole_coupling_size_MHz": 10.3, "highest_NQR_line_MHz": 3.0}}}, "ground_state": {"method": "r²SCAN", "program": "dft", "energy_above_hull_meV_per_atom": 80, "magnetic_order": "none"}, "notes_on_the_results": {"notes": ["At Au, a coarser mesh of k-points changes the gradient by 6%.", "By Löwdin's projections in the DFT code, Au's d orbitals hold 9.79 electrons, and dxy + dx²−y² − (dxz + dyz)/2 − dz² is +0.03, with z along the axis of Vzz. These counts move charge from anions to cations, so they compare only between sites with like neighbours, and to about 0.03 electron. A positive imbalance makes Vzz more positive, but uneven p orbitals, which aren't counted, often outweigh it.", "The gradient at Au is less sure than the known error says. Those of linear gold(I) were 11 to 38% too small, and those of square-planar gold(III) up to 1.9 mm/s off, most of all where the measured one is near zero.", "At Cu1, Cu2, Zn1, Zn2 and Zn3, a coarser mesh of k-points may change the gradient by up to a quarter, or by 0.04 × 10²¹ V/m² where it is small.", "Where the asymmetry is near 1, Vzz's sign and axis say little."]}, "run_times": {"this_property": ["r²SCAN single point with electric field gradients (13 atoms, 936 k-points): 2.1 min on 4 vCPUs (Intel Xeon).", "r²SCAN single point with electric field gradients on a coarser k-mesh as a check (13 atoms, 480 k-points): 32 s on 4 vCPUs (Intel Xeon).", "r²SCAN single point (13 atoms, 480 k-points): 16 s on 16 vCPUs (AMD EPYC).", "Together these used 15 vCPU-minutes."]}}